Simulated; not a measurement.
{"formula": "KAg2NbBr8", "space_group": "P-1", "property": "effective masses", "method": {"name": "r²SCAN+rVV10 without spin–orbit coupling or phonons, as the bare bands' conductivity masses, averaged over each edge's carriers at 300 K", "program": "The DFT code and BoltzTraP2 26.3.1"}, "notes": ["A carrier's mass is the harmonic mean over directions.", "The distance to the next band is the least at one k-point, among the states within 0.1 eV of the edge.", "Coordinates of k are in the reciprocal axes of the conventional cell.", "The remaining notes are on the crystal's structure and ground state.", "r²SCAN+rVV10 puts Cu's and Ag's filled d levels too high, so such a compound's gap is typically 1 to 2 eV too narrow, and can close."], "caution": "Some of these results are doubtful; see the notes after them.", "values": {"electron_mass_mₑ": 0.87, "electron_masses_by_direction_mₑ": {"at 9° from the normal to the bc plane": 0.59, "at 5° from [011]": 0.83, "at 20° from [01−1]": 1.8}, "electron_density_of_states_mass_mₑ": 0.8, "effective_density_of_conduction_states_at_300_K_per_cm3": 1.8e+19, "conduction_bottom_at": "zone-boundary point k = (0.5, 0, 0.5)", "distance_to_the_next_conduction_band_eV": 0.23, "hole_mass_mₑ": 2.5, "hole_masses_by_direction_mₑ": {"at 15° from [1−1−1]": 1.3, "at 5° from [01−1]": 3.3, "at 11° from a": 11}, "hole_density_of_states_mass_mₑ": 2.8, "effective_density_of_valence_states_at_300_K_per_cm3": 1.2e+20, "valence_top_at": "zone-boundary point k = (0.5, 0, 0.5)", "distance_to_the_next_valence_band_eV": 0.48}, "structure": {"cell": {"a": 6.551, "b": 6.899, "c": 8.979, "alpha": 67.17, "beta": 80.88, "gamma": 77.86}, "sites": [["K", "1a", 0, 0, 0], ["Ag", "2i", 0.47, 0.4954, 0.8156], ["Nb", "1g", 0, 0.5, 0.5], ["Br", "2i", 0.0488, 0.5052, 0.7778], ["Br", "2i", 0.1303, 0.8498, 0.3667], ["Br", "2i", 0.3678, 0.2986, 0.4871], ["Br", "2i", 0.4736, 0.8233, 0.9068]], "relaxed_in": "r²SCAN+rVV10", "starting_structure": "a calculated one from the Alexandria database"}, "ground_state": {"method": "r²SCAN+rVV10", "program": "dft", "energy_above_hull_meV_per_atom": 61, "magnetic_order": "none"}, "notes_on_the_results": {"notes": ["The gap of these bands, 0.40 eV, is well under HSE06's with spin–orbit coupling, 0.93, so their edges may be other states than the real ones, or have other shapes."], "on_the_method": {"known_error": "These bands' gap is far from HSE06's, which our tests don't cover, and a light band's mass can then be off by a factor of two or more."}}, "run_times": {"this_property": ["r²SCAN+rVV10 single point with band energies, 5 runs (12 atoms, 72 k-points): from 18 s (bands at 74 k-points) to 35 s (bands at 320 k-points) on 16 vCPUs (Intel Xeon), summing to 2.2 min.", "BoltzTraP2, band interpolation and Boltzmann transport (12 atoms, 5 bands, 607 irreducible k-points): 6 s on 4 vCPUs (Intel Xeon).", "Together these used 35 vCPU-minutes."]}}